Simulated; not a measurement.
{"material": "I4/mcm CuAl₂(101) on Cmcm ScGe₂(001)", "family": "joints between two conductors", "design": {"substrate": "ScGe2", "film": "CuAl2", "fit": 1}, "method": "One abrupt interface between two stoichiometric slabs in vacuum, at 0 K, with the film strained to the substrate. Indices are on the axes of each space group's standard setting. Each crystal was relaxed beforehand in r²SCAN+rVV10 in VASP. The learned potential PET-MAD ranked its faces and endings, and with D3 chose the arrangement, and but for magnetic metals and some other magnets set the film's thinning and inner displacements and each slab's far face, which DFT holds as they are. r²SCAN+rVV10 in our DFT code (PAW, 480 eV, dipole correction) relaxed up to 6 Å on each side of the interface, and the same atoms of each slab alone, for up to three pairs of endings. The values are those of the pair with the highest work of separation less the cost of its two cuts, which is the potential's less what the bare slabs gain in DFT.", "check_against_measurements": {"summary": "The works were compared with published values for 30 pairs. The 6 pairs of solid elements, whose values rest on estimated surface energies, were 0.27 J/m² off (root mean square), but the 24 of a metal on a carbide, nitride or boride, mostly measured as liquid drops and then raised by 28% (the median by which the solid metals' calculated surface energies exceed their liquids' measured surface tensions), were 1.3 J/m² too high on average, and their differences hardly beat predicting none (1.15 against 1.26 J/m²). The work functions of 41 faces, nearly all of elements, were 0.31 eV off, and 0.11 eV too low on average. Works between other compounds, and the distance, are unchecked. About a fifth of the library was added after this comparison: most of its magnets, ordered alloys and semimetals, every crystal of over 24 atoms, and those with Pr, Nd or a noble gas.", "properties": {"work of separation": {"bar": "missed, with an error in a change of 1.18 J/m², against a bar of 0.45 and 1.44 for predicting no change", "least_change_taken_as_resolved": "1.45 J/m²"}, "contact potential": {"bar": "missed, with an error in a change of 0.41 eV, against a bar of 0.30 and 0.82 for predicting no change", "least_change_taken_as_resolved": "0.45 eV"}}}, "warnings": ["Nothing tests how far the two crystals would react in time, or whether this interface could be grown. Other faces, endings or oxygen contents can give very different values."], "caution": "Some of these results are doubtful; see the notes after them.", "substrate": {"formula": "ScGe2", "space_group": "Cmcm", "lattice_lengths_A": [3.868, 14.955, 3.777], "face": "(001)", "cells_in_the_ending": 1, "outer_planes_before_relaxing": "ScGe₂, ScGe₂ at 1.9 Å", "on_the_relaxed_bare_face": "each element's outermost atom lies at a depth of 0.0 Å for Ge and 0.2 Å for Sc", "bare_work_function_eV": 4.27}, "film": {"formula": "CuAl2", "space_group": "I4/mcm", "lattice_lengths_A": [5.99, 5.99, 4.791], "face": "(101)", "cells_in_the_ending": 1, "outer_planes_before_relaxing": "Al, Cu at 0.3 Å, Al at 0.7 Å, Al at 1.9 Å", "on_the_relaxed_bare_face": "each element's outermost atom lies at a depth of 0.0 Å for Al and 0.3 Å for Cu", "note": "The lattice lengths are the unstrained crystal's, and the bare levels the strained film's.", "bare_work_function_eV": 4.67}, "fit": "5 cells of CuAl₂(101) on 4 of ScGe₂(001), with [10-1] along [1-10], in 115.7 Å² and 189 atoms; the film is strained by +0.7% and +0.0% in the plane and −0.3% along its normal", "values": {"work_of_separation_J_per_m2": 1.99, "shortest_distance_across_A": 2.31, "contact_potential_eV": 0.4}, "standard_errors": {}, "definitions": {"work_of_separation_J_per_m2": "The energy to part the interface into two relaxed slabs, with the film still strained.", "shortest_distance_across_A": "The shortest distance between an atom of the substrate and one of the film.", "contact_potential_eV": "The film's work function less the substrate's, on the bare faces that join."}, "search": ["the learned potential PET-MAD, with D3's dispersion, relaxed 32 placings, and has a work of separation of 2.21 J/m² for this one", "ScGe₂ ends, before relaxing and in one cell of its face, in ScGe₂, ScGe₂ at 1.9 Å", "CuAl₂ ends, before relaxing and in one cell of its face, in Al, Cu at 0.3 Å, Al at 0.7 Å, Al at 1.9 Å"], "other_endings": [], "bonding": "shortest distance across 2.31 Å (Cu–Ge, the film's atom first); contacts within 1.17 times their covalent radii and 0.7 Å of both atoms' shortest: Cu–Ge 6.9 per nm² at 2.31–2.78 Å, Al–Ge 12.1 per nm² at 2.46–2.82 Å, Cu–Sc 3.5 per nm² at 2.66–3.03 Å, Al–Sc 6.9 per nm² at 2.81–3.31 Å", "structure": {"cell_A": [[-1.934, 7.477, 0.0], [-13.538, -7.477, 0.0], [0.0, 0.0, 38.4]], "symbols": "Sc Ge Ge Sc Ge Ge Sc Ge Ge Sc Ge Ge Sc Ge Ge Sc Ge Ge Sc Ge Ge Sc Ge Ge Sc Ge Ge Sc Ge Ge Sc Ge Ge Sc Ge Ge Sc Ge Ge Sc Ge Ge Sc Ge Ge Sc Ge Ge Sc Ge Ge Sc Ge Ge Sc Ge Ge Sc Ge Ge Sc Ge Ge Sc Ge Ge Sc Ge Ge Sc Ge Ge Sc Ge Ge Sc Ge Ge Sc Ge Ge Sc Ge Ge Al Cu Al Al Cu Al Al Cu Al Al Cu Al Al Cu Al Al Cu Al Al Cu Al Al Cu Al Al Cu Al Al Cu Al Al Cu Al Al Cu Al Al Cu Al Al Cu Al Al Cu Al Al Cu Al Al Cu Al Al Cu Al Al Cu Al Al Cu Al Al Cu Al Al Cu Al Al Cu Al Al Cu Al Al Cu Al Al Cu Al Al Cu Al Al Cu Al Al Cu Al Al Cu Al Al Cu Al Al Cu Al Al Cu Al Al Cu Al Al Cu Al", "substrate_atoms": 84, "positions_from_the_learned_potential_A": [[-7.73, 1.52, 6.9], [-5.8, -0.56, 6.69], [-7.73, -3.84, 7.01], [-7.73, -1.49, 8.72], [-9.67, 0.79, 8.78], [-7.73, 3.81, 8.68], [-7.74, 1.56, 10.69], [-5.8, -0.86, 10.69], [-7.73, -3.74, 10.72], [-7.74, -1.53, 12.57], [-9.67, 0.84, 12.57], [-7.74, 3.76, 12.57], [-7.75, 1.55, 14.49], [-5.82, -0.86, 14.43], [-7.74, -3.75, 14.44], [-7.72, -1.55, 16.38], [-9.67, 0.57, 16.4], [-7.73, 3.83, 16.36], [-7.7, 1.61, 17.97], [-5.92, -0.66, 18.4], [-7.78, -3.86, 18.23], [-3.87, 1.52, 6.9], [-1.93, -0.56, 6.69], [-5.79, 3.64, 7.01], [-3.87, -1.49, 8.72], [-5.8, 0.79, 8.78], [-3.86, 3.81, 8.68], [-3.87, 1.56, 10.69], [-1.94, -0.86, 10.69], [-5.8, 3.74, 10.72], [-3.87, -1.53, 12.57], [-5.8, 0.84, 12.57], [-3.87, 3.76, 12.57], [-3.87, 1.56, 14.42], [-1.93, -0.85, 14.44], [-5.79, 3.72, 14.47], [-3.91, -1.54, 16.29], [-5.74, 0.79, 16.31], [-3.84, 3.78, 16.4], [-3.79, 1.59, 18.11], [-2.06, -0.81, 18.11], [-5.78, 3.72, 18.23], [-13.54, -5.96, 6.9], [-13.54, -0.56, 6.69], [-1.92, 3.64, 7.01], [-1.93, 5.99, 8.72], [-1.93, 0.79, 8.78], [-13.53, -3.67, 8.68], [-13.54, -5.92, 10.69], [-13.54, -0.86, 10.69], [-1.93, 3.74, 10.72], [-1.93, 5.94, 12.57], [-1.93, 0.84, 12.57], [-13.54, -3.72, 12.57], [-13.53, -5.89, 14.43], [-13.54, -0.91, 14.43], [-1.94, 3.74, 14.44], [-1.92, 5.93, 16.34], [-1.94, 0.87, 16.25], [-13.56, -3.68, 16.45], [-13.61, -6.01, 18.08], [-13.45, -0.45, 18.56], [-1.83, 3.57, 18.33], [-11.6, 1.52, 6.9], [-9.67, -0.56, 6.69], [-11.59, -3.84, 7.01], [-11.6, -1.49, 8.72], [-13.54, 0.79, 8.78], [-9.66, -3.67, 8.68], [-11.6, 1.56, 10.69], [-9.67, -0.86, 10.69], [-11.6, -3.74, 10.72], [-11.6, -1.53, 12.57], [-13.54, 0.84, 12.57], [-9.67, -3.72, 12.57], [-11.6, 1.56, 14.48], [-9.67, -0.91, 14.43], [-11.6, -3.74, 14.45], [-11.63, -1.54, 16.4], [-13.59, 0.74, 16.28], [-9.68, -3.63, 16.31], [-11.62, 1.63, 17.91], [-9.49, -0.16, 18.95], [-11.66, -3.78, 18.24], [-6.55, -1.59, 31.71], [-5.41, 0.54, 31.51], [-3.83, -1.44, 31.13], [-7.33, 4.09, 29.96], [-5.79, 2.12, 29.6], [-6.19, -0.36, 29.24], [-3.92, -1.34, 28.1], [-6.2, 3.61, 27.73], [-4.68, 1.59, 27.4], [-6.17, -0.34, 26.23], [-4.65, -2.38, 25.89], [-3.06, -0.41, 25.55], [-4.67, 1.65, 24.38], [-5.06, -0.9, 24.03], [-5.45, 4.56, 23.67], [-3.03, -0.31, 22.68], [-5.5, 0.67, 22.25], [-5.91, -1.82, 21.81], [-5.43, 4.74, 20.6], [-5.84, 2.09, 20.15], [-4.39, -0.09, 20.29], [-0.75, -0.1, 31.71], [-13.15, -5.44, 31.51], [-13.5, 0.05, 31.13], [-1.53, 5.58, 29.96], [-13.52, -3.86, 29.6], [-0.38, 1.14, 29.24], [-13.6, 0.16, 28.1], [-13.94, -2.37, 27.73], [-12.41, -4.4, 27.4], [-0.36, 1.16, 26.23], [-14.32, -0.88, 25.89], [-12.73, 1.09, 25.55], [-12.45, -4.39, 24.41], [-12.77, -6.87, 24.03], [-13.2, -1.51, 23.74], [-12.67, 1.06, 22.6], [-13.12, -5.37, 22.11], [-2.0, 7.16, 21.9], [-13.22, -1.5, 21.0], [-13.48, -3.87, 20.17], [-11.66, -5.68, 20.11], [-4.62, 2.89, 31.71], [-3.48, 5.03, 31.51], [-1.9, 3.04, 31.13], [-3.46, 1.1, 29.96], [-1.92, -0.87, 29.6], [-4.25, 4.13, 29.24], [-1.99, 3.15, 28.1], [-2.33, 0.62, 27.73], [-2.74, 6.07, 27.4], [-4.23, 4.15, 26.23], [-2.72, 2.11, 25.89], [-1.12, 4.08, 25.55], [-2.76, 6.1, 24.37], [-3.1, 3.63, 24.0], [-1.52, 1.65, 23.71], [-1.19, 4.11, 22.37], [-3.5, 5.13, 22.09], [-3.98, 2.65, 21.77], [-1.71, 1.84, 20.68], [-2.03, -0.59, 20.41], [-1.95, 5.7, 19.6], [-10.42, 1.4, 31.71], [-7.35, -3.94, 31.51], [-7.7, 1.55, 31.13], [-9.26, -0.4, 29.96], [-7.72, -2.37, 29.6], [-10.05, 2.63, 29.24], [-7.79, 1.65, 28.1], [-8.14, -0.87, 27.73], [-6.61, -2.9, 27.4], [-10.03, 2.66, 26.23], [-8.52, 0.62, 25.89], [-6.93, 2.58, 25.55], [-6.64, -2.86, 24.35], [-8.92, 2.12, 24.05], [-7.45, 0.06, 23.68], [-6.97, 2.64, 22.51], [-7.37, -3.87, 22.12], [-9.68, 1.08, 21.9], [-7.42, 0.22, 20.66], [-7.92, -2.18, 20.0], [-7.91, 3.56, 20.09], [-12.35, -3.09, 31.71], [-11.22, -0.95, 31.51], [-9.63, -2.94, 31.13], [-11.2, -4.89, 29.96], [-11.59, 0.62, 29.6], [-11.99, -1.85, 29.24], [-9.73, -2.84, 28.1], [-10.07, -5.36, 27.73], [-10.48, 0.09, 27.4], [-11.97, -1.83, 26.23], [-10.45, -3.87, 25.89], [-8.86, -1.9, 25.55], [-10.5, 0.11, 24.41], [-10.81, -2.4, 24.05], [-9.28, -4.41, 23.68], [-8.86, -1.87, 22.37], [-11.19, -0.96, 22.2], [-11.46, -3.55, 21.97], [-9.19, -4.42, 20.52], [-11.56, 0.42, 20.29], [-10.65, -2.12, 19.89]], "relaxed_positions_A": [[-7.73, 1.52, 6.9], [-5.8, -0.56, 6.69], [-7.73, -3.84, 7.01], [-7.73, -1.49, 8.72], [-9.67, 0.79, 8.78], [-7.73, 3.81, 8.68], [-7.74, 1.56, 10.69], [-5.8, -0.86, 10.69], [-7.73, -3.74, 10.72], [-7.74, -1.53, 12.57], [-9.67, 0.84, 12.57], [-7.74, 3.76, 12.57], [-7.75, 1.53, 14.51], [-5.82, -0.84, 14.44], [-7.73, -3.78, 14.45], [-7.74, -1.56, 16.38], [-9.65, 0.58, 16.38], [-7.77, 3.8, 16.36], [-7.69, 1.59, 17.98], [-5.93, -0.74, 18.36], [-7.74, -3.85, 18.25], [-3.87, 1.52, 6.9], [-1.93, -0.56, 6.69], [-5.79, 3.64, 7.01], [-3.87, -1.49, 8.72], [-5.8, 0.79, 8.78], [-3.86, 3.81, 8.68], [-3.87, 1.56, 10.69], [-1.94, -0.86, 10.69], [-5.8, 3.74, 10.72], [-3.87, -1.53, 12.57], [-5.8, 0.84, 12.57], [-3.87, 3.76, 12.57], [-3.85, 1.53, 14.43], [-1.94, -0.87, 14.45], [-5.75, 3.69, 14.46], [-3.94, -1.56, 16.32], [-5.72, 0.81, 16.33], [-3.88, 3.75, 16.43], [-3.78, 1.55, 18.18], [-2.05, -0.89, 18.12], [-5.79, 3.67, 18.29], [-13.54, -5.96, 6.9], [-13.54, -0.56, 6.69], [-1.92, 3.64, 7.01], [-1.93, 5.99, 8.72], [-1.93, 0.79, 8.78], [-13.53, -3.67, 8.68], [-13.54, -5.92, 10.69], [-13.54, -0.86, 10.69], [-1.93, 3.74, 10.72], [-1.93, 5.94, 12.57], [-1.93, 0.84, 12.57], [-13.54, -3.72, 12.57], [-13.54, -5.92, 14.45], [-13.53, -0.89, 14.43], [-1.92, 3.72, 14.43], [-1.9, 5.93, 16.35], [-1.94, 0.83, 16.28], [-13.57, -3.69, 16.45], [-13.6, -6.02, 18.07], [-13.48, -0.45, 18.55], [-1.81, 3.55, 18.32], [-11.6, 1.52, 6.9], [-9.67, -0.56, 6.69], [-11.59, -3.84, 7.01], [-11.6, -1.49, 8.72], [-13.54, 0.79, 8.78], [-9.66, -3.67, 8.68], [-11.6, 1.56, 10.69], [-9.67, -0.86, 10.69], [-11.6, -3.74, 10.72], [-11.6, -1.53, 12.57], [-13.54, 0.84, 12.57], [-9.67, -3.72, 12.57], [-11.58, 1.55, 14.49], [-9.68, -0.92, 14.42], [-11.57, -3.77, 14.43], [-11.61, -1.54, 16.39], [-13.55, 0.78, 16.28], [-9.69, -3.64, 16.32], [-11.59, 1.63, 17.93], [-9.49, -0.22, 18.9], [-11.66, -3.8, 18.24], [-6.58, -1.51, 31.75], [-5.44, 0.63, 31.54], [-3.86, -1.36, 31.16], [-7.36, 4.17, 29.99], [-5.81, 2.2, 29.63], [-6.21, -0.27, 29.28], [-3.95, -1.25, 28.13], [-6.23, 3.7, 27.76], [-4.71, 1.67, 27.44], [-6.19, -0.25, 26.27], [-4.68, -2.29, 25.92], [-3.09, -0.32, 25.58], [-4.7, 1.72, 24.4], [-5.08, -0.85, 24.07], [-5.45, 4.63, 23.71], [-3.04, -0.26, 22.67], [-5.48, 0.68, 22.28], [-5.89, -1.86, 21.89], [-5.43, 4.69, 20.69], [-5.81, 2.08, 20.22], [-4.45, -0.22, 20.29], [-0.78, -0.01, 31.75], [-13.18, -5.35, 31.54], [-13.53, 0.14, 31.16], [-1.55, 5.67, 29.99], [-13.55, -3.78, 29.63], [-0.41, 1.22, 29.28], [-13.62, 0.24, 28.13], [-13.97, -2.28, 27.76], [-12.44, -4.31, 27.44], [-0.39, 1.24, 26.27], [-14.35, -0.8, 25.92], [-12.76, 1.17, 25.58], [-12.48, -4.32, 24.44], [-12.79, -6.82, 24.06], [-13.23, -1.45, 23.76], [-12.69, 1.08, 22.58], [-13.12, -5.35, 22.15], [-1.95, 7.16, 21.91], [-13.2, -1.48, 21.0], [-13.47, -3.87, 20.19], [-11.69, -5.72, 20.12], [-4.64, 2.98, 31.75], [-3.51, 5.11, 31.54], [-1.92, 3.13, 31.16], [-3.49, 1.18, 29.99], [-1.95, -0.79, 29.63], [-4.28, 4.21, 29.28], [-2.02, 3.23, 28.13], [-2.36, 0.71, 27.76], [-2.77, 6.16, 27.44], [-4.26, 4.24, 26.27], [-2.75, 2.2, 25.92], [-1.15, 4.16, 25.58], [-2.78, 6.16, 24.39], [-3.12, 3.68, 24.03], [-1.56, 1.68, 23.73], [-1.18, 4.14, 22.4], [-3.48, 5.15, 22.12], [-3.88, 2.63, 21.79], [-1.64, 1.79, 20.7], [-2.02, -0.61, 20.42], [-1.94, 5.65, 19.63], [-10.45, 1.48, 31.75], [-7.37, -3.86, 31.54], [-7.72, 1.63, 31.16], [-9.29, -0.31, 29.99], [-7.75, -2.28, 29.63], [-10.08, 2.72, 29.28], [-7.82, 1.74, 28.13], [-8.16, -0.79, 27.76], [-6.64, -2.82, 27.44], [-10.06, 2.74, 26.27], [-8.55, 0.7, 25.92], [-6.95, 2.67, 25.58], [-6.69, -2.8, 24.4], [-8.93, 2.16, 24.07], [-7.45, 0.1, 23.72], [-6.94, 2.68, 22.55], [-7.39, -3.85, 22.15], [-9.64, 1.09, 21.9], [-7.4, 0.2, 20.65], [-7.91, -2.2, 20.04], [-7.92, 3.49, 20.13], [-12.38, -3.0, 31.75], [-11.24, -0.87, 31.54], [-9.66, -2.85, 31.16], [-11.22, -4.8, 29.99], [-11.62, 0.71, 29.63], [-12.02, -1.77, 29.28], [-9.75, -2.75, 28.13], [-10.1, -5.27, 27.76], [-10.51, 0.17, 27.44], [-12.0, -1.75, 26.27], [-10.48, -3.79, 25.92], [-8.89, -1.82, 25.58], [-10.53, 0.18, 24.42], [-10.84, -2.35, 24.08], [-9.32, -4.39, 23.7], [-8.86, -1.83, 22.41], [-11.17, -0.94, 22.22], [-11.47, -3.54, 21.99], [-9.23, -4.46, 20.57], [-11.54, 0.42, 20.3], [-10.62, -2.15, 19.92]], "largest_force_eV_per_A": 0.023}, "notes_on_the_results": {"warnings": ["The joined cell has rearranged, moving an atom of Al in CuAl₂ by 1.3 Å, and another search could end elsewhere."]}, "run_times": ["structure search with the learned potential PET-MAD and D3 (189 atoms): 371 s on 16 vCPUs (AMD EPYC).", "r²SCAN+rVV10 relaxation of a slab in our DFT code, 3 runs (84 to 189 atoms): 136 to 564 s each on 16 vCPUs (Intel Xeon).", "r²SCAN+rVV10 single point of a slab in our DFT code, 3 runs (84 to 189 atoms): 61 to 483 s each on 16 vCPUs (AMD EPYC, Intel Xeon)."]}